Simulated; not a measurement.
{"formula": "La2Pt3InSi4", "space_group": "P-4m2", "property": "orbital make-up of the electronic states", "method": {"name": "r²SCAN, with Löwdin's projections of the states", "program": "our DFT code", "known_error": "In our tests on 61 crystals, our DFT code and VASP agreed within 0.05 eV on a centre and 1 point on a share nine times in ten, but another choice of orbitals often changes a share by 10 to 60% of itself, and typically moves a centre by 0.1 eV, or by 0.3 for an early metal's d and 0.7 for a metal's p."}, "notes": ["Our DFT code projects the states on free atoms' orbitals, made orthogonal by Löwdin's method, and our own script averages over energy, so counts and shares are approximate.", "A shell's centre is the mean energy of the middle 80% of its filled states, over all its element's atoms, and its marks are the means around their 10% and 90% points. Its count includes its share of the bonds, so a formally empty shell has one too.", "Energies are from the Fermi level, and states are counted down to −12 eV, or −17 for La 5d, In 5s, In 5p and Si 3p. A shell may have gaps between its marks, so its centre is a mean and needn't be a level. Weight in a distant band can pull a mark far out, and the centre too.", "Densities of states are of both spins, and are converged to about 5%, except beside narrow peaks and in dips. Those at the Fermi level are averaged over about 0.1 eV, so beside a steep edge they take in its tail.", "The rest of the states lies in shells that aren't named, such as most elements' outer s, or in no orbital, as between the atoms. Most metals' empty p shells aren't projected on, so their neighbours' counts and shares take in part of that weight.", "The d shell of La is wide enough to take in part of the neighbours' states, so its weight in the filled states and at the Fermi level can be too high.", "The f shell of La is empty in the free atom, so its count is mixed in from other states, and its weight in the filled states and at the Fermi level depends much on the projection.", "These states are calculated without spin–orbit coupling, which would split In 5p and Pt 5d."], "values": {"filled_shells": {"La 5d": {"electrons_per_atom": 2.3, "centre_eV": -2.93, "lower_mark_eV": -8.2, "upper_mark_eV": -0.5}, "La 4f": {"electrons_per_atom": 0.2, "centre_eV": -2.06, "lower_mark_eV": -5.8, "upper_mark_eV": -0.2}, "Pt 5d": {"electrons_per_atom": 8.9, "centre_eV": -4.24, "lower_mark_eV": -6.3, "upper_mark_eV": -2.1}, "In 5s": {"electrons_per_atom": 0.9, "centre_eV": -7.14, "lower_mark_eV": -10.3, "upper_mark_eV": -2.5}, "In 5p": {"electrons_per_atom": 2.1, "centre_eV": -4.48, "lower_mark_eV": -9.1, "upper_mark_eV": -1.2}, "Si 3p": {"electrons_per_atom": 2.8, "centre_eV": -3.79, "lower_mark_eV": -7.2, "upper_mark_eV": -0.9}}, "states_at_the_fermi_level_per_eV_per_atom": 0.31, "mean_states_per_eV_per_atom_in_ranges_from_the_fermi_level": {"−1.5 to 0 eV": 0.45, "−0.3 to 0 eV": 0.31, "0 to 0.3 eV": 0.28, "0 to 1.5 eV": 0.25}, "shares_at_the_fermi_level_percent": {"Si 3p": 29, "La 5d": 28, "Pt 5d": 16, "La 4f": 6, "In 5p": 4, "In 5s": 1, "the rest": 15}, "states_at_the_fermi_level_per_eV_per_atom_of_its_element": {"La 5d": 0.43, "La 4f": 0.089, "Pt 5d": 0.17, "In 5s": 0.043, "In 5p": 0.12, "Si 3p": 0.22}}, "structure": {"cell": {"a": 4.309, "c": 10.268}, "sites": [["La", "2g", 0, 0.5, 0.2614], ["Pt", "1a", 0, 0, 0], ["Pt", "2g", 0, 0.5, 0.6133], ["In", "1b", 0.5, 0.5, 0], ["Si", "1c", 0.5, 0.5, 0.5], ["Si", "1d", 0, 0, 0.5], ["Si", "2g", 0, 0.5, 0.8492]], "relaxed_in": "r²SCAN", "starting_structure": "a calculated one from the Alexandria database"}, "ground_state": {"method": "r²SCAN", "program": "our DFT code", "energy_above_hull_meV_per_atom": 20, "magnetic_order": "none"}, "notes_on_the_results": {"notes": ["Within 1.5 eV of the Fermi level the density of states, per eV and atom and averaged over about 0.1 eV, is highest (0.70) at −1.45 eV. Within 1.5 eV of the Fermi level it is lowest (0.17) at +1.25 eV."]}, "run_times": {"this_property": ["Our DFT code, r²SCAN single point with density of states (10 atoms, 256 k-points, 1,575-point k-mesh for the density of states): 18 s on 16 vCPUs (AMD EPYC)."]}}